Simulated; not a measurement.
{"formula": "CaN2", "space_group": "I4/mmm", "property": "phonon spectrum", "method": {"name": "harmonic phonons by finite displacements in r²SCAN", "program": "The DFT code for the forces and phonopy 4.13 for the interpolation, with our own scripts for the force constants and sums", "known_error": "In our tests on crystals that r²SCAN makes magnetic metals, the highest optical frequency at Γ, without any longitudinal shift, was typically 4% from the measured one and at worst 19% (12 crystals), but it gave a stable ferromagnet (hcp Co) a large imaginary mode in two programs."}, "notes": ["The force constants are from frozen waves at 15 distinct wavevectors, on a superlattice that is at least 11 Å across.", "The electrons are smeared by 0.15 eV, which weakens any anomaly that comes from the Fermi surface.", "The sums over the modes are given whether or not the crystal survives to each temperature, and leave out anharmonicity, thermal expansion, the electrons' part and the spins' part.", "The k-points can move a metal's low modes far: in our tests a denser mesh raised one by half in one metal, and made a large imaginary one real in another.", "The spectrum is that of this magnetic state, and weak moments that the real metal lacks could hide an instability.", "An instability that the Fermi surface causes between the calculated wavevectors could be missed, as could a weak one to a uniform strain.", "The Debye temperature is that of a Debye spectrum with the same mean frequency, and can lie far from the usual one, which rests on the sound waves.", "The dispersion's lines are in the reciprocal axes of the conventional cell, and run from Γ up to the wave that doubles the primitive cell. A point with * is interpolated, which is least sure for the lowest branches, and can make a real mode imaginary.", "Wavevectors q are in the reciprocal axes of the conventional cell."], "caution": "Some of these results are doubtful; see the notes after them.", "values": {"has_imaginary_modes": false, "highest_frequency_cm-1": 1520, "optical_frequencies_at_gamma_cm-1": [246, 246, 277, 277, 338, 1520], "frequencies_at_zone_boundary_cm-1": {"q = (1/2, 1/2, 0)": [92, 148, 212, 253, 307, 312, 319, 366, 1395], "q = (1/2, 0, 1/2)": [129, 190, 230, 237, 243, 264, 304, 348, 1415], "q = (0, 0, 1)": [147, 147, 171, 242, 242, 262, 262, 304, 1339]}, "dispersion_cm-1": {"(ζ, 0, 0)": {"ζ = 0": [0, 0, 0, 246, 246, 277, 277, 338, 1520], "ζ = 1/4": [40, 99, 144, 248, 250, 283, 287, 333, 1485], "ζ = 1/2": [86, 152, 208, 212, 253, 276, 299, 328, 1415], "ζ = 3/4": [137, 152, 170, 222, 261, 264, 297, 314, 1364], "ζ = 1": [147, 147, 171, 242, 242, 262, 262, 304, 1339]}, "(ζ, ζ, 0)": {"ζ = 0": [0, 0, 0, 246, 246, 277, 277, 338, 1520], "ζ = 1/8*": [24, 62, 111, 250, 265, 270, 283, 336, 1502], "ζ = 1/4": [45, 109, 181, 250, 260, 296, 310, 330, 1458], "ζ = 3/8*": [77, 138, 204, 251, 284, 309, 327, 349, 1414], "ζ = 1/2": [92, 148, 212, 253, 307, 312, 319, 366, 1395]}, "(0, 0, ζ)": {"ζ = 0": [0, 0, 0, 246, 246, 277, 277, 338, 1520], "ζ = 1/4*": [23, 23, 147, 242, 242, 279, 279, 333, 1503], "ζ = 1/2": [70, 70, 231, 236, 236, 281, 281, 314, 1450], "ζ = 3/4*": [123, 123, 213, 236, 236, 273, 273, 303, 1376], "ζ = 1": [147, 147, 171, 242, 242, 262, 262, 304, 1339]}}, "density_of_states": {"bin_width_cm-1": 100, "percent_of_modes": [3, 25, 39, 22, 0, 0, 0, 0, 0, 0, 0, 0, 0, 3, 8, 0]}, "mean_frequency_cm-1": 369, "mean_frequency_by_element_cm-1": {"Ca": 190, "N": 459}, "debye_temperature_of_the_mean_frequency_K": 708, "widest_gap_cm-1": 972, "branch_groups": [{"branches": 8, "range_cm-1": [0, 367], "kinetic_energy_percent": {"N": 63, "Ca": 37}}, {"branches": 1, "range_cm-1": [1339, 1520], "kinetic_energy_percent": {"N": 100}}], "zero_point_energy_meV_per_atom": 68.6, "vibrational_free_energy_meV_per_atom": {"50 K": 69, "100 K": 67, "200 K": 57, "298 K": 39, "600 K": -55, "1000 K": -234}, "vibrational_entropy_J_per_K_mol_atoms": {"50 K": 0.9, "100 K": 4.8, "200 K": 14.3, "298 K": 21.8, "600 K": 36.7, "1000 K": 48.7}, "isochoric_heat_capacity_J_per_K_mol_atoms": {"50 K": 2.5, "100 K": 9.5, "200 K": 17.3, "298 K": 19.9, "600 K": 22.7, "1000 K": 23.9}, "isochoric_specific_heat_at_298_K_J_per_g_K": 0.876, "mean_on_site_force_constant_N_per_m": {"Ca": 96, "N": 328}, "rms_displacement_along_one_axis_at_298_K_Å": {"Ca": 0.095, "N": 0.105}, "rms_displacement_along_one_axis_at_0_K_Å": {"Ca": 0.051, "N": 0.066}, "rms_displacement_by_axis_at_298_K_Å": {"Ca": {"c": 0.095, "perpendicular to c": 0.095}, "N": {"c": 0.1, "perpendicular to c": 0.108}}}, "structure": {"cell": {"a": 3.603, "c": 5.96}, "sites": [["Ca", "2a", 0, 0, 0], ["N", "4e", 0, 0, 0.3943]], "relaxed_in": "r²SCAN", "starting_structure": "a calculated one from the Materials Project"}, "ground_state": {"method": "r²SCAN", "program": "dft", "energy_above_hull_meV_per_atom": 0, "magnetic_order": "antiferromagnetic"}, "notes_on_the_results": {"notes": ["The zone's boundary is listed only where a wave doubles the cell. The softest mode there has 56% of its kinetic energy on Ca and 44% on N, and moves the atoms mostly along c.", "It's calculated as a metal, without LO–TO splitting, so if the real crystal has a gap, the top of each band of modes may be too low.", "The forces are those of its calculated antiferromagnetic order at 0 K.", "The remaining notes are on the crystal's structure and ground state.", "Only some starts reach its moments, and DFT often gives such a metal moments that the real one lacks, so this one's may not be real.", "The ground state's bands, in r²SCAN, touch or overlap only slightly, and that functional can close a real gap."]}, "run_times": {"this_property": ["r²SCAN single point (6 atoms, 1,728 k-points, spin-polarised): 19 s on 4 vCPUs (AMD EPYC).", "r²SCAN single point, 39 runs (spin-polarised): from 14 s (6 atoms, 1,728 k-points) to 7.3 min (24 atoms, 432 k-points) on 16 vCPUs, summing to 71 min.", "phonopy, phonon spectrum and thermal properties from given force constants (3 atoms): 2 s on 4 vCPUs (AMD EPYC).", "phonopy, phonon density of states from given force constants (3 atoms): 2 s on 4 vCPUs (AMD EPYC).", "phonopy, phonon dispersion from given force constants (3 atoms): 2 s on 4 vCPUs (AMD EPYC).", "Together these used 19 vCPU-hours."]}}